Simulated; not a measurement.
{"formula": "CdSnP2", "space_group": "I-42d", "property": "band gap under pressure", "method": {"name": "r²SCAN+rVV10, from cells of slightly less and more volume with the shape and atoms relaxed, at 0 K", "program": "dft", "known_error": "In our tests of r²SCAN on nine mostly stiff crystals without moments, the gap's dE/d ln V was on average 1.0 eV from the measured one and its dE/dP 7 meV per GPa, though a soft crystal's error per GPa can be many times that."}, "notes": ["The slopes leave out spin–orbit coupling, which can change them."], "caution": "The crystal's structure or ground state is in some doubt; see the notes after the results.", "structure": {"cell": {"a": 5.911, "c": 11.551}, "sites": [["Cd", "4a", 0, 0, 0], ["Sn", "4b", 0, 0, 0.5], ["P", "8d", 0.2571, 0.25, 0.125]], "relaxed_in": "r²SCAN+rVV10", "starting_structure": "a calculated one from the Materials Project"}, "values": {"gap_slope_with_pressure_meV_per_GPa": 72.2, "gap_slope_with_log_volume_eV": -4.88, "least_direct_gap_slope_with_log_volume_eV": -4.88, "hydrostatic_bulk_modulus_GPa": 67.6}, "measured": ["Measured: pressure slope of the gap 73 meV/GPa (300 K, absorption)."], "ground_state": {"method": "r²SCAN+rVV10", "program": "dft", "energy_above_hull_meV_per_atom": 0, "band_gap_eV": 0.81, "band_gap_with_spin_orbit_eV": 0.81, "magnetic_order": "none"}, "notes_on_the_results": {"notes": ["With 2% less and more volume (steps of 0.02 in ln V), and the shape and atoms relaxed, the pressure changes by +1.41 and −1.29 GPa, which is a bulk modulus of 67.6 GPa. Each 1% of volume changes a by 0.33% and c by 0.33%.", "The r²SCAN+rVV10 gap changes by +97 meV when squeezed and by −98 meV when stretched, so dE/d ln V is −4.88 eV and dE/dP is 72.2 meV per GPa.", "The gap stays direct, so the least direct gap has nearly the same slope.", "The remaining notes are on the crystal's structure and ground state.", "At its size, the gap in r²SCAN+rVV10 is typically 20 to 40% too narrow, by our tests, and can be under half the real one."]}, "run_times": {"this_property": ["r²SCAN+rVV10 relaxation in a fixed cell, 5 runs (8 atoms, 200 k-points): from 13 s (1 step) to 65 s (2 steps) on 16 vCPUs (Intel Xeon), summing to 2.2 min.", "r²SCAN+rVV10 single point with band energies, 3 runs (8 atoms, 147 k-points, bands at 37 k-points): 23 to 27 s each on 4 vCPUs (AMD EPYC), summing to 77 s.", "Together these used 41 vCPU-minutes."]}}